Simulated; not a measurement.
{"formula": "C9H6N12S4Zn4", "space_group": "R3m", "property": "large polarons", "method": {"name": "r²SCAN+rVV10, by Fröhlich's model and Feynman's solution of it, from the band masses, the Born charges and the vibrations at Γ, with the response to a field in r²SCAN", "program": "dft", "known_error": "In our tests on six simple semiconductors and halides, the electrons' coupling lay within 20% of the value that follows from measurements in five (listed by Devreese, arXiv:cond-mat/0004497) and was half of it in CuCl (whose measured phonon we took from memory), and holes, edges of d or f bands and compounds of Pb, Bi or Po weren't tested."}, "notes": ["Masses are in electron masses, at the polar phonons' energy from each band edge, and α is the Fröhlich coupling. The model leaves out short-range forces, which can trap a carrier whatever its α.", "The remaining notes are on the crystal's structure and ground state.", "The gap in r²SCAN+rVV10 is typically 20 to 30% too narrow, by our tests."], "caution": "Some of these results are doubtful; see the notes after them.", "values": {"electron_frohlich_coupling": null, "electron_polaron_binding_meV": null, "electron_polaron_mass_m_e": null, "hole_frohlich_coupling": null, "hole_polaron_binding_meV": null, "hole_polaron_mass_m_e": null, "mean_longitudinal_polar_phonon_meV": null}, "structure": {"cell": {"a": 13.964, "c": 8.089}, "sites": [["Zn", "3a", 0, 0, 0], ["Zn", "9b", 0.0812, 0.9188, 0.4363], ["C", "9b", 0.1228, 0.8772, 0.8883], ["C", "18c", 0.1113, 0.3744, 0.2948], ["N", "9b", 0.0763, 0.9237, 0.9304], ["N", "9b", 0.1561, 0.8439, 0.3381], ["N", "18c", 0.1856, 0.4692, 0.2292], ["H", "18c", 0.0257, 0.3508, 0.3121], ["S", "3a", 0, 0, 0.2904], ["S", "9b", 0.1862, 0.8138, 0.8251]], "relaxed_in": "r²SCAN+rVV10", "starting_structure": "a measured one from the Crystallography Open Database"}, "ground_state": {"method": "r²SCAN+rVV10", "program": "dft", "energy_above_hull_meV_per_atom": 216, "magnetic_order": "none"}, "notes_on_the_results": {"notes": ["A polar vibration is so soft that the coupling depends on small errors in the forces. The lowest polar one lies at 16 cm⁻¹, and its kinetic energy is 32% Zn, 29% N, 26% S and 12% C. Adding (2.5 meV)² to the square of each vibration's energy changes the coupling by more than our limit of 8%.", "ε∞ is 3.19 and ε₀ is too large to be sure of, and 1/ε∞ − 1/ε₀, as a mean over directions, is 0.152. The longitudinal polar modes that screen most lie between 2 and 44 meV. One mean stands for them only roughly. Of all this, only ε∞ counts as a value.", "Electrons, at Γ: the conductivity mass is 2.3, and α uses ⟨√m⟩² = 2.3, over 2 bands. Summed over the polar modes, α is 9.26, and with a mean phonon of 13 meV the length √(ħ/2mω) is 11.1 Å. The polaron is bound by 158 meV, and its mass is 250. The bands' mixing, which is left out, would make the polaron heavier. The polaron's binding and mass are unsure, since so strongly coupled a carrier may well trap itself and hop, which a large polaron's model doesn't describe. None of these numbers for the electrons counts as a value, since they rest on that soft vibration.", "Holes, at Γ: the conductivity mass is 2.9, and α uses ⟨√m⟩² = 2.9. Summed over the polar modes, α is 10.42, and with a mean phonon of 13 meV the length √(ħ/2mω) is 9.9 Å. The polaron is bound by 189 meV, and its mass is 560. The polaron's binding and mass are unsure, since so strongly coupled a carrier may well trap itself and hop, which a large polaron's model doesn't describe. None of these numbers for the holes counts as a value, since they rest on that soft vibration.", "The lowest vibration at Γ, at 16 cm⁻¹, is too near zero to tell whether the crystal would distort."]}, "run_times": {"this_property": ["r²SCAN+rVV10 finite-difference Γ-point phonons with their ground state (35 atoms, 3×3×3 k-mesh): 3.8 min on 16 vCPUs (AMD EPYC).", "r²SCAN DFPT permittivity and Born charges with their ground state (35 atoms, 3×3×3 k-mesh, further k-points of its own for the field's response): 29 s on 16 vCPUs (AMD EPYC).", "r²SCAN+rVV10 single point with band energies (35 atoms, 3×3×3 k-mesh, bands at 56 k-points): 22 s on 16 vCPUs (AMD EPYC).", "Together these used 75 vCPU-minutes."]}}